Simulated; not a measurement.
{"formula": "ThRuIn", "space_group": "C2/m", "property": "Bader charges", "method": {"name": "r²SCAN, with Bader's analysis of the density", "program": "our DFT code", "known_error": "In our tests on over 100 crystals, our DFT code's and VASP's mean charges of an element differed by 0.01 e in the median, and by about 0.3 e at most, in perchlorates, where our DFT code's match a calculation with all the electrons."}, "notes": ["A Bader charge is not an oxidation state: in a salt it's usually smaller, and in an alloy it also counts how the atoms share the space.", "Our own script averages the atoms' charges, and gives any maximum of the density on a bond between two like atoms of a non-metal or metalloid to those atoms.", "Electrons between the atoms, as in an electride, count as an atom's unless the density has a maximum there.", "The values leave out spin–orbit coupling."], "structure": {"cell": {"a": 11.604, "b": 4.846, "c": 5.089, "beta": 102.88}, "sites": [["Th", "4i", 0.1347, 0, 0.3138], ["Ru", "4i", 0.1952, 0, 0.8361], ["In", "4i", 0.4189, 0, 0.2041]], "relaxed_in": "r²SCAN", "starting_structure": "a calculated one from the Open Quantum Materials Database"}, "values": {"mean_charges_e": {"Th": 1.48, "Ru": -1.22, "In": -0.26}, "mean_basin_volumes_Å3": {"Th": 23.8, "Ru": 22.3, "In": 23.6}}, "ground_state": {"method": "r²SCAN", "program": "our DFT code", "energy_above_hull_meV_per_atom": 0, "magnetic_order": "none"}, "run_times": {"this_property": ["Our DFT code, r²SCAN single point with Bader charges (6 atoms, 720 k-points): 65 s on 4 vCPUs (Intel Xeon)."]}}